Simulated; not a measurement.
{"formula": "SrCaSe2", "space_group": "P4/nmm", "property": "point defect", "of": {"defect": "N on Se's site", "site": ["Se", "2c", 0.25, 0.25, 0.8688]}, "method": {"name": "HSE06 supercell at one k-point, with the atoms held where r²SCAN+rVV10 left them after a search in PBEsol, and corrected for its size", "program": "VASP 6.6.1, with our DFT code for the band gap and the permittivities, and pydefect 0.10.1 for the correction"}, "notes": ["Charges from +3 to −1 were calculated, in a supercell of 48 atoms whose images lie 9.6 Å apart. There, at one mean-value k-point, away from Γ, VASP relaxed 22 defect structures with PBEsol, and then, with r²SCAN+rVV10, the best at each charge that the defect held. A relaxation stops, often at its first step in the second functional, once it is predicted to gain under 4 meV more in the first or 8 meV in the second, and that gain is counted. One that runs out of steps may have up to 50 meV left. The size correction (after Kumagai and Oba) uses a static permittivity of 10.7 to 11.3 by axis. Of two sites it is on the one that is lowest at a charge of −1, by 0.05 eV in PBEsol. Its other charges were started only there, and on another site its levels may differ.", "The remaining notes are on the crystal's structure and ground state.", "The gap in r²SCAN+rVV10 is typically 20 to 30% too narrow, by our tests."], "caution": "Some of these results are doubtful; see the notes after them.", "structure": {"origin_choice": 2, "cell": {"a": 4.31, "c": 12.135}, "sites": [["Sr", "2c", 0.25, 0.25, 0.1284], ["Ca", "2c", 0.25, 0.25, 0.6216], ["Se", "2c", 0.25, 0.25, 0.3809], ["Se", "2c", 0.25, 0.25, 0.8688]], "relaxed_in": "r²SCAN+rVV10", "starting_structure": "a calculated one from the Open Quantum Materials Database"}, "values": {"host_band_gap_eV": 2.99, "stable_charges": [2, 0, -1], "transition_levels": [{"charges": "+2/0", "above_valence_band_eV": 0.48, "below_conduction_band_eV": 2.51}, {"charges": "0/-1", "above_valence_band_eV": 1.37, "below_conduction_band_eV": 1.62}]}, "ground_state": {"method": "r²SCAN+rVV10", "program": "our DFT code", "energy_above_hull_meV_per_atom": 20, "magnetic_order": "none"}, "notes_on_the_results": {"notes": ["VASP then ran HSE06 on four of the defect's structures and on the perfect cell, with the atoms held. Those are the states that were stable in r²SCAN or might become so, and the hybrid hasn't tested any other charge. The valence-band top is the perfect cell's highest level, moved by r²SCAN's step from its k-point to the true top, and the gap of 3.0 eV is HSE06's by our DFT code.", "As the Fermi level rises through the gap, the defect's charge goes from +2 to 0, then −1. (+2/0) lies 0.48 eV above the valence-band top and 2.51 eV below the conduction-band bottom. It takes more than one electron at once (negative U), and there the charge +1 lies 0.10 eV higher. (0/−1) lies 1.37 eV above the valence-band top and 1.62 eV below the conduction-band bottom.", "Counting from the valence-band top, the study from r²SCAN+rVV10's energies, in the same gap, has (+2/0) at 0.27 eV; (0/−1) at 1.26 eV.", "At a charge of −1, it has 1 Ca at 2.47 Å and 5 Sr at 2.73 to 2.93 Å, where Se had 1 Ca at 3.00 Å and 5 Sr at 3.05 to 3.15 Å. At a charge of 0, with one unpaired electron and 91% of the atoms' spin on one N, it has 1 Ca at 2.63 Å and 5 Sr at 2.86 to 3.22 Å, where Se had 1 Ca at 3.00 Å and 5 Sr at 3.05 to 3.15 Å. At a charge of +2, with one unpaired electron and 81% of the atoms' spin on one N, it has 1 Se at 1.86 Å, 1 Ca at 2.31 Å and 1 Sr at 2.49 Å, where Se had 1 Ca at 3.00 Å and 5 Sr at 3.05 to 3.15 Å (of which 4 Sr are now 3.78 to 5.27 Å away), and lies 2.3 Å off the site.", "At a charge of +2 it has moved so far that it is really an interstitial beside a vacancy. Only the nearest neighbours are listed, so longer bonds may be left out.", "HSE06 often makes so wide a gap too narrow, by a few tenths of an eV or, in the widest, by over 2 eV, so levels may lie further from one edge or both than is given, and one just inside the true gap may be missed.", "The remaining notes are on the crystal's structure and ground state.", "Another structure of this formula, one from Alexandria in space group R-3m, lies 10 meV per atom below the crystal."], "on_the_method": {"known_error": "Only two deep acceptors' levels were checked, which were 0.06 and 0.13 eV deeper than measured."}}, "run_times": {"this_property": ["Our DFT code, r²SCAN single point, 2 runs (8 atoms): 6 s (50 k-points) and 8 s (243 k-points) on 4 vCPUs (AMD EPYC).", "Our DFT code, r²SCAN single point with band energies, 4 runs (8 atoms): from 6 s (50 k-points, bands at 5 k-points) to 13 s (50 k-points, bands at 40 k-points) on 4 vCPUs (AMD EPYC), summing to 35 s.", "Our DFT code, HSE06 single point with band energies (8 atoms, 50 k-points, bands at 2 k-points): 43 s on 16 vCPUs (AMD EPYC).", "Our DFT code, r²SCAN DFPT Γ-point phonons, permittivity and Born charges with their ground state (8 atoms, 100 k-points, further k-points of its own for the field's response): 31 s on 16 vCPUs (AMD EPYC).", "pydefect, finite-size charge corrections, 27 runs: 2 to 4 s each on 4 vCPUs (AMD EPYC), summing to 61 s.", "Its runs, timed or not, include those on the perfect crystal, and the semilocal search for the defect's structures."]}}